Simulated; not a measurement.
{"formula": "CsPSeS2", "space_group": "Immm", "property": "band gap", "method": {"name": "HSE06, without phonons or spin–orbit coupling, but for the values that name the coupling", "program": "dft", "known_error": "In our tests on 150 semiconductors to which it gave 1 to 4 eV, HSE06 missed the measured gap by 0.3 eV on average, and was up to about 1 eV too narrow in ionic ones."}, "notes": ["HSE06's band edges were sought on its k-mesh, at points where the ground state's bands lie at or near their edges, and where its own levels pointed to a narrower gap. So a place that symmetry doesn't fix is usually taken from those bands, and is only rough.", "Coordinates of k are in the reciprocal axes of the conventional cell."], "values": {"band_gap_eV": 2.48, "gap_type": "indirect, but nearly direct", "valence_top_at": "Γ", "conduction_bottom_at": "zone-boundary point k = (0, 0.5, 0.5)", "least_direct_gap_eV": 2.51, "least_direct_gap_at": "near k = (0, 0, 0.26)", "band_gap_with_spin_orbit_eV": 2.48}, "structure": {"cell": {"a": 7.272, "b": 8.601, "c": 9.633}, "sites": [["Cs", "4g", 0, 0.2681, 0], ["P", "4i", 0, 0, 0.3364], ["Se", "4h", 0, 0.1964, 0.5], ["S", "8m", 0.2339, 0, 0.2314]], "relaxed_in": "r²SCAN+rVV10", "starting_structure": "a calculated one, made by putting other elements into a structure from the Materials Project or the Crystallography Open Database and relaxing it with the learned potential PET-OMat"}, "ground_state": {"method": "r²SCAN+rVV10", "program": "dft", "energy_above_hull_meV_per_atom": 5, "band_gap_eV": 1.76, "magnetic_order": "none"}, "notes_on_the_results": {"notes": ["Spin–orbit coupling doesn't change the gap in r²SCAN on this structure, and so is taken not to change HSE06's."]}, "run_times": {"this_property": ["HSE06 single point with band energies (10 atoms, 45 k-points, bands at 7 k-points): 22 s on 16 vCPUs (Intel Xeon).", "r²SCAN single point, 2 runs (10 atoms): 6 s (32 k-points) and 25 s (5×5×5 k-mesh) on 4 vCPUs (Intel Xeon).", "r²SCAN single point with band energies, 2 runs (10 atoms, 32 k-points): 9 s (bands at 17 k-points) and 18 s (bands at 53 k-points) on 4 vCPUs (Intel Xeon).", "r²SCAN+SOC single point with band energies (10 atoms, 32 k-points, with a search for the band edges over many further k-points): 11 s on 16 vCPUs (Intel Xeon).", "Together these used 13 vCPU-minutes.", "Of these, the runs added for a study of the band edges with spin–orbit coupling (methods run: r²SCAN, r²SCAN+SOC) used 6.8 vCPU-minutes.", "A calculation may also rest on runs that weren't added for it."]}}